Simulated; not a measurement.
{"formula": "Ba3Ho2OsO9", "space_group": "P-3m1", "property": "relaxed structure and formation energy", "method": {"name": "r²SCAN", "program": "our DFT code", "known_error": "On compounds of trivalent lanthanides with 4f in the core in our tests, it missed measured volumes by 1.5% and five formation enthalpies by 0.1 eV per atom on average. Its competing phases and elements may have used any of our builds. Put on one zero, their energies agreed within 0.13 meV per atom in nine of ten, but about one magnetic run in fifty ended in another state."}, "notes": ["A learned potential took the relaxation's first steps, and DFT finished it. No distortion of lower symmetry was looked for, except any that an order of spins or orbitals brings, so the crystal may be unstable against one.", "The values with spin–orbit coupling rest on a further run, with no atom moved and the spins started along c. All the others leave it out. The coupling's change in the states at the Fermi level is from a coarse mesh of k-points, which in our tests left it up to 0.06 per eV per atom off.", "The hull is built from a list of measured and predicted phases of these elements, in the same method. Most of those were relaxed by a learned potential and then loosely by DFT, which in a few left the potential's cell as it was.", "The states at the Fermi level are averaged over about 0.1 eV.", "A label such as Ba1 counts that element's sites, in the structure's order.", "The formation energy is relative to bcc Ba, hcp Ho (taken without spin, though weak 5d moments would lower that metal by about 20 meV per atom in r²SCAN with 4f frozen), hcp Os and O₂ molecules.", "Our list of phases has no other structure of this formula, so none was compared.", "Ho is calculated as trivalent, with its 4f electrons held in the core, so their moment and levels are left out. Its PAW file is pslibrary's, regenerated with an added f projector that was set by agreement with VASP.", "Holding 4f in the core leaves false steps in formation energy from one lanthanide to the next. In our tests against measurement, and relative to La₂O₃, the sesquioxides in plain r²SCAN are bound too weakly by 0.4 eV for each Pr, 0.25 for Nd and 0.1 for Sm, and too strongly by up to 0.1 for Tb to Er and 0.2 for Tm. Gd's and Lu's, with 4f in the valence, are 0.15 and 0.2 too weak on that scale. The steps are smaller in alloys. The energy above the hull mostly cancels these steps. A frozen 4f shell overstates the lanthanides' contraction.", "Without a U, r²SCAN can turn an insulating oxide or halide with moments into a metal.", "Its values with spin–orbit coupling are our DFT code's without it, plus the changes that VASP finds in r²SCAN, since our DFT code can't add it with our PAW files that hold 4f electrons in the core.", "The magnetic orders were compared without spin–orbit coupling, which is strong on Os, and can change which is lowest.", "r²SCAN can give a metal moments that are too large, or that the real one lacks, and can choose the wrong order."], "caution": "Some of these results are doubtful; see the notes after them.", "values": {"formation_energy_eV_per_atom": -2.935, "energy_above_hull_meV_per_atom": 0, "band_gap_eV": 0.0, "states_at_fermi_level_per_eV_per_atom": 0.38, "unenhanced_sommerfeld_coefficient_mJ_per_K2_per_mol_of_atoms": 0.89, "density_g_per_cm3": 7.81, "volume_Å3_per_atom": 15.25, "magnetic_order_without_4f_moments": "ferromagnetic", "kind_of_order_is_decided_in_this_method": false, "net_moment_without_4f_moments_μB_per_formula_unit": 2.0, "formation_energy_with_spin_orbit_eV_per_atom": -2.929, "band_gap_with_spin_orbit_eV": 0.0, "states_at_fermi_level_with_spin_orbit_per_eV_per_atom": 0.19, "dimensions_of_bonding": 3, "is_polar": false, "nearest_neighbours_Å": {"Os–O": 1.92, "Ho–O": 2.14, "Ba–O": 2.89}, "neighbours": {"Ba1": "12 O (6 at 3.00 and 6 at 3.02 Å) [BaO₁₂ cuboctahedron]", "Ba2": "12 O (3 at 2.89, 6 at 3.02 and 3 at 3.08 Å) [BaO₁₂ cuboctahedron]", "Ho": "6 O (3 at 2.14 and 3 at 2.29 Å) [HoO₆ octahedron]", "Os": "6 O at 1.92 Å [OsO₆ octahedron]", "O1": "2 Ho at 2.14 Å (180° apart) and 4 Ba (2 at 2.89 and 2 at 3.00 Å)", "O2": "1 Os at 1.92 Å, 1 Ho at 2.29 Å and 4 Ba (3 at 3.02 and 1 at 3.08 Å)"}, "shortest_distances_of_other_pairs_Å": {"Ba–Ho": 3.57, "Ba–Os": 3.66}, "lowest_mixture_of_other_formulas": [{"formula": "Ba11Os4O24", "space_group": "I4_1/a", "share_of_atoms": 0.433, "formation_energy_eV_per_atom": -2.364, "structure_is_from": "the Materials Project"}, {"formula": "BaHo2O4", "space_group": "Pnma", "share_of_atoms": 0.233, "formation_energy_eV_per_atom": -3.637, "structure_is_from": "the Materials Project"}, {"formula": "Ba2HoOsO6", "space_group": "Fm-3m", "share_of_atoms": 0.222, "formation_energy_eV_per_atom": -2.799, "structure_is_by_analogy": true}, {"formula": "Ho2O3", "space_group": "Ia-3", "share_of_atoms": 0.111, "formation_energy_eV_per_atom": -3.946, "structure_is_from": "the Materials Project"}], "energy_above_that_mixture_meV_per_atom": -1}, "structure": {"cell": {"a": 6.004, "c": 7.325}, "sites": [["Ba", "1a", 0, 0, 0], ["Ba", "2d", "1/3", "2/3", 0.3161], ["Ho", "2d", "1/3", "2/3", 0.8284], ["Os", "1b", 0, 0, 0.5], ["O", "3e", 0.5, 0, 0], ["O", "6i", 0.1522, 0.8478, 0.6494]], "relaxed_in": "r²SCAN", "before_relaxation": {"source": "a guess, made by putting other elements into another crystal's structure, and relaxing or resizing it with learned potentials", "space_group": "P-3m1", "cell": {"a": 6.013, "c": 7.336}, "sites": [["Ba", "1a", 0, 0, 0], ["Ba", "2d", "1/3", "2/3", 0.3165], ["Ho", "2d", "1/3", "2/3", 0.8291], ["Os", "1b", 0, 0, 0.5], ["O", "3e", 0.5, 0, 0], ["O", "6i", 0.1526, 0.8474, 0.6499]]}}, "notes_on_the_results": {"notes": ["Through its 12 O, Ba1 shares faces with 6 Ba, 6 Ho and 2 Os, and corners with 12 Ba. Through its 12 O, Ba2 shares faces with 6 Ba, 5 Ho and 3 Os, and corners with 12 Ba. Through its 6 O, Ho shares faces with 8 Ba, and corners with 3 Ho (Ho–O–Ho 180°) and 3 Os. Through its 6 O, Os shares faces with 8 Ba, and corners with 6 Ho.", "The relaxed crystal is itself among the listed phases, one built by analogy with a form of Ba₃Lu₂MoO₉.", "The magnetic order is undecided, since the lowest states are too close to rank with confidence.", "The Os ions lie on a symmetry axis and, by a rough count from the net moment, may have their d level partly filled. Uniform strains that split it led to no clearly lower state, but no run started from a Jahn–Teller distortion that alternates from ion to ion. So r²SCAN could have missed a gap that needs such a distortion, or an order of the orbitals or charges.", "Its Fermi level lies about 0.5 eV above a gap of about 0.5 eV, with 2 electrons between them for every 15 atoms, and about 0.2 eV below a gap of about 0.5 eV, with 1 hole between them for every 15 atoms."]}, "run_times": {"relaxation_and_ground_state": ["The learned potential PET-OMat, first guess at the structure, which DFT may not use (15 atoms): 11 s on 4 vCPUs (AMD EPYC).", "Our DFT code, r²SCAN single point, 4 runs (15 atoms): from 17 s (144 k-points, light settings) to 32 s (144 k-points, spin-polarised, light settings) on 4 vCPUs (Intel Xeon), summing to 96 s.", "Our DFT code, r²SCAN single point, 12 runs (spin-polarised): from 11 s (15 atoms, 100 k-points, light settings) to 3.2 min (60 atoms, 128 k-points) on 16 vCPUs (Intel Xeon), summing to 11 min.", "Our DFT code, r²SCAN relaxation, 4 runs (spin-polarised): from 18 s (15 atoms, 180 k-points, 5 steps) to 4.4 min (30 atoms, 256 k-points, 4 steps) on 16 vCPUs (Intel Xeon), summing to 9.2 min.", "Our DFT code, r²SCAN single point with band energies, 3 runs (15 atoms, 8×8×8 k-mesh, spin-polarised): from 25 s (bands at 6 k-points) to 52 s (bands at 117 k-points) on 16 vCPUs (Intel Xeon), summing to 1.8 min."]}}